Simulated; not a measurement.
{"formula": "Hf3Zr3FeAl2", "space_group": "P-62m", "property": "Bader charges", "method": {"name": "r²SCAN, with Bader's analysis of the density", "program": "our DFT code", "known_error": "In our tests on over 100 crystals, our DFT code's and VASP's mean charges of an element differed by 0.01 e in the median, and by about 0.3 e at most, in perchlorates, where our DFT code's match a calculation with all the electrons."}, "notes": ["A Bader charge is not an oxidation state: in a salt it's usually smaller, and in an alloy it also counts how the atoms share the space.", "Our own script averages the atoms' charges, and gives any maximum of the density on a bond between two like atoms of a non-metal or metalloid to those atoms.", "Electrons between the atoms, as in an electride, count as an atom's unless the density has a maximum there.", "The values leave out spin–orbit coupling.", "The remaining notes are on the crystal's structure and ground state.", "r²SCAN puts the magnetic metals Cr, Fe and Co too low in energy beside many of their compounds, so one that has been made can seem unstable, most of all where that element is among its competing phases.", "r²SCAN can give a metal moments that are too large, or that the real one lacks, and can choose the wrong order."], "structure": {"cell": {"a": 7.874, "c": 3.342}, "sites": [["Hf", "3f", 0.2492, 0, 0], ["Zr", "3g", 0.6037, 0, 0.5], ["Fe", "1b", 0, 0, 0.5], ["Al", "2c", "1/3", "2/3", 0]], "relaxed_in": "r²SCAN", "starting_structure": "a calculated one from the Open Quantum Materials Database"}, "values": {"mean_charges_e": {"Hf": 0.78, "Zr": 0.92, "Fe": -2.17, "Al": -1.46}, "mean_basin_volumes_Å3": {"Hf": 18.5, "Zr": 18.0, "Fe": 21.2, "Al": 24.4}}, "ground_state": {"method": "r²SCAN", "program": "our DFT code", "energy_above_hull_meV_per_atom": 36, "magnetic_order": "antiferromagnetic"}, "run_times": {"this_property": ["Our DFT code, r²SCAN single point with Bader charges (18 atoms, 360 k-points, spin-polarised): 2.5 min on 16 vCPUs (AMD EPYC)."]}}